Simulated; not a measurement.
{"series": "On fluorinated wurtzite ZnO(10-10), with 11.9 F per nm², M(CH₃)₃ hands one CH₃ to one Zn atom, and leaves with one of the surface's halogen atoms", "what_changes": "the central atom M", "about": "These values are gathered from the members' own records, and the series may have further members that aren't given here. A pair of members is compared in the methods that have both. The methods disagree on it if two put it in opposite orders, each by more than any stated margin, and it's otherwise too close to tell if one is within that margin. Signs are counted likewise. A percentage is null where the mean size is within the margin. Agreement between methods doesn't show that they're right.", "quantities": [{"quantity": "the saddle's energy from the gas, in eV", "methods_and_checks": ["A model of a step in thermal atomic layer etching. Materials and reagents are varied systematically, so this pair needn't be a known or workable etch. A star marks what is bound to the surface. Each gas is the one written molecule, though some would condense or form dimers, as those of Al and Ga do strongly. Plane-wave PAW DFT on slabs in the DFT code, with no zero-point terms. A learned potential proposed the structures, r²SCAN+rVV10 converged them, and any other method is a single point on those. This sort missed our check against the temperatures at which chlorosilanes begin to exchange Cl for F on fluoride powders, which tests only an order. Over 14 cases, the path's highest point over the free reagent in r²SCAN+rVV10 put 16 of 22 like pairs (73%) in the measured order, where the mark was 75% and chance gives 50%. No other reagent or sort of surface was tested. Si(CH₃)₄, which doesn't react, lay above SiCl₄ on 5 of the 5 fluorides that have both values, where the mark was 5 of 6. No single step's measured barrier was found. RPBE has no dispersion term, so can put a state that dispersion binds, as it does a large adsorbed molecule, far too high. The methods' agreement is therefore also counted without it. A search with twice the effort and another seed led DFT to a highest saddle or a product over 0.1 eV lower in 8 of 28 repeated cases (by up to 1.19 eV), and to another sort of outcome in 3. On bare oxides alone, it found a lower one in 4 of 7. "], "members": [{"member": "Al", "note": "F* + Al(CH₃)₃ → CH₃* + AlF(CH₃)₂. Al goes to a bridging F of the same Zn atom. The Al–F bond is already made at the path's start, and its forming may have a barrier. In r²SCAN+rVV10 this path's own products lie 0.7 eV above the saddle. No path was converged up to one of its minima, so a higher saddle may lie there. It's on the prepared surface, which can rebuild to a lower form. Its own record lists a doubt. Its saddle is very loose, or another motion's.", "r²SCAN+rVV10": -1.18, "HSE06-D3(BJ)": -1.11, "rev-vdW-DF2": -0.97, "RPBE": -0.03}, {"member": "B", "note": "F* + B(CH₃)₃ → CH₃* + BF(CH₃)₂. B goes to a bridging F of the same Zn atom. It's on the prepared surface, which can rebuild to a lower form. Its own record lists a doubt.", "r²SCAN+rVV10": 0.11, "HSE06-D3(BJ)": 0.22, "rev-vdW-DF2": 0.29, "RPBE": 1.29, "ωB97M-V": 0.17}, {"member": "Ga", "note": "F* + Ga(CH₃)₃ → CH₃* + GaF(CH₃)₂. Ga goes to a bridging F of the same Zn atom. The Ga–F bond is already made at the path's start, and its forming may have a barrier. In r²SCAN+rVV10 this path's own products lie 0.9 eV above the saddle. It's on the prepared surface, which can rebuild to a lower form. Its own record lists a doubt.", "r²SCAN+rVV10": -0.63, "HSE06-D3(BJ)": -0.5, "rev-vdW-DF2": -0.42, "RPBE": 0.63}, {"member": "In", "note": "F* + In(CH₃)₃ → CH₃* + InF(CH₃)₂. In goes to a bridging F of the same Zn atom. The In–F bond is already made at the path's start, and its forming may have a barrier. The barrier counts from a state in which one of the gas's ligands is also bonded to another metal atom than the reacting one, and so includes its release from there. In r²SCAN+rVV10 this path's own products lie 1.0 eV above the saddle. No path was converged up to one of its minima, so a higher saddle may lie there. It's on the prepared surface, which can rebuild to a lower form. Its own record lists a doubt.", "r²SCAN+rVV10": -0.7, "HSE06-D3(BJ)": -0.59, "rev-vdW-DF2": -0.37, "RPBE": 0.71}], "agreement": {"margin": 0.03, "all methods but RPBE": {"on_each_member's_sign": {"agree": 4, "disagree": 0}, "on_each_pair's_order": {"agree": 5, "disagree": 1}}, "all methods": {"on_each_member's_sign": {"agree": 1, "disagree": 2, "too_close_to_tell": 1}, "on_each_pair's_order": {"agree": 5, "disagree": 1}}, "HSE06-D3(BJ) against r²SCAN+rVV10": {"on_each_member's_sign": {"agree": 4, "disagree": 0}, "on_each_pair's_order": {"agree": 6, "disagree": 0}, "mean_difference": 0.105, "mean_absolute_difference_as_percent_of_the_mean_size": 16.0, "mean_absolute_difference_in_changes_between_members_as_percent_of_their_mean_size": 4.6}, "rev-vdW-DF2 against r²SCAN+rVV10": {"on_each_member's_sign": {"agree": 4, "disagree": 0}, "on_each_pair's_order": {"agree": 5, "disagree": 1}, "mean_difference": 0.232, "mean_absolute_difference_as_percent_of_the_mean_size": 35.5, "mean_absolute_difference_in_changes_between_members_as_percent_of_their_mean_size": 11.4}, "RPBE against r²SCAN+rVV10": {"on_each_member's_sign": {"agree": 1, "disagree": 2, "too_close_to_tell": 1}, "on_each_pair's_order": {"agree": 5, "disagree": 1}, "mean_difference": 1.25, "mean_absolute_difference_as_percent_of_the_mean_size": 190.8, "mean_absolute_difference_in_changes_between_members_as_percent_of_their_mean_size": 21.8}}}, {"quantity": "the adsorption energy, in eV", "methods_and_checks": ["A model of a step in thermal atomic layer etching. Materials and reagents are varied systematically, so this pair needn't be a known or workable etch. A star marks what is bound to the surface. Each gas is the one written molecule, though some would condense or form dimers, as those of Al and Ga do strongly. Plane-wave PAW DFT on slabs in the DFT code, with no zero-point terms. A learned potential proposed the structures, r²SCAN+rVV10 converged them, and any other method is a single point on those. This sort missed our check against the temperatures at which chlorosilanes begin to exchange Cl for F on fluoride powders, which tests only an order. Over 14 cases, the path's highest point over the free reagent in r²SCAN+rVV10 put 16 of 22 like pairs (73%) in the measured order, where the mark was 75% and chance gives 50%. No other reagent or sort of surface was tested. Si(CH₃)₄, which doesn't react, lay above SiCl₄ on 5 of the 5 fluorides that have both values, where the mark was 5 of 6. No single step's measured barrier was found. RPBE has no dispersion term, so can put a state that dispersion binds, as it does a large adsorbed molecule, far too high. The methods' agreement is therefore also counted without it. A search with twice the effort and another seed led DFT to a highest saddle or a product over 0.1 eV lower in 8 of 28 repeated cases (by up to 1.19 eV), and to another sort of outcome in 3. On bare oxides alone, it found a lower one in 4 of 7. "], "members": [{"member": "Al", "note": "F* + Al(CH₃)₃ → CH₃* + AlF(CH₃)₂. The gas is bound as an adduct, by its Al to the surface's F. It's on the prepared surface, which can rebuild to a lower form. Its own record lists a doubt.", "r²SCAN+rVV10": -1.64, "HSE06-D3(BJ)": -1.6, "rev-vdW-DF2": -1.48, "RPBE": -0.87}, {"member": "B", "note": "F* + B(CH₃)₃ → CH₃* + BF(CH₃)₂. It's on the prepared surface, which can rebuild to a lower form. Its own record lists a doubt.", "r²SCAN+rVV10": -0.51, "HSE06-D3(BJ)": -0.41, "rev-vdW-DF2": -0.33, "RPBE": 0.48, "ωB97M-V": -0.48}, {"member": "Ga", "note": "F* + Ga(CH₃)₃ → CH₃* + GaF(CH₃)₂. The gas is bound as an adduct, by its Ga to the surface's F. It's on the prepared surface, which can rebuild to a lower form. Its own record lists a doubt. In the adsorbed complex, from which the barrier counts, a ligand has all but passed to Zn133, which has moved 1.9 Å from its site and let go of O117. So the adsorption energy includes most of that transfer, and the barrier its undoing. ", "HSE06-D3(BJ)": -0.95, "rev-vdW-DF2": -0.93, "RPBE": -0.27}, {"member": "In", "note": "F* + In(CH₃)₃ → CH₃* + InF(CH₃)₂. The gas is bound as an adduct, by its In to the surface's F. A ligand has all but passed to the surface. It's on the prepared surface, which can rebuild to a lower form. Its own record lists a doubt. In the adsorbed complex, from which the barrier counts, a CH₃ is on Zn135, which has moved 2.1 Å from its site and let go of O119. ", "r²SCAN+rVV10": -1.46, "HSE06-D3(BJ)": -1.24, "rev-vdW-DF2": -1.22, "RPBE": -0.28}]}, {"quantity": "the reaction energy, in eV", "methods_and_checks": ["A model of a step in thermal atomic layer etching. Materials and reagents are varied systematically, so this pair needn't be a known or workable etch. A star marks what is bound to the surface. Each gas is the one written molecule, though some would condense or form dimers, as those of Al and Ga do strongly. Plane-wave PAW DFT on slabs in the DFT code, with no zero-point terms. A learned potential proposed the structures, r²SCAN+rVV10 converged them, and any other method is a single point on those. This sort missed our check against the temperatures at which chlorosilanes begin to exchange Cl for F on fluoride powders, which tests only an order. Over 14 cases, the path's highest point over the free reagent in r²SCAN+rVV10 put 16 of 22 like pairs (73%) in the measured order, where the mark was 75% and chance gives 50%. No other reagent or sort of surface was tested. Si(CH₃)₄, which doesn't react, lay above SiCl₄ on 5 of the 5 fluorides that have both values, where the mark was 5 of 6. No single step's measured barrier was found. RPBE has no dispersion term, so can put a state that dispersion binds, as it does a large adsorbed molecule, far too high. The methods' agreement is therefore also counted without it. A search with twice the effort and another seed led DFT to a highest saddle or a product over 0.1 eV lower in 8 of 28 repeated cases (by up to 1.19 eV), and to another sort of outcome in 3. On bare oxides alone, it found a lower one in 4 of 7. "], "members": [{"member": "Al", "note": "F* + Al(CH₃)₃ → CH₃* + AlF(CH₃)₂. It's on the prepared surface, which can rebuild to a lower form. The surface after is in the lowest form that was found with the ligand on that atom, and not the path's own. In that form the metal atom has moved by 4.5 Å, and the value includes that. In that form, 1 of the surface's own O has changed site. That state's energy includes this, on which the methods can differ much. Its own record lists a doubt.", "r²SCAN+rVV10": -0.88, "rev-vdW-DF2": -0.97, "RPBE": -0.94, "HSE06-D3(BJ)": -0.8}, {"member": "B", "note": "F* + B(CH₃)₃ → CH₃* + BF(CH₃)₂. It's on the prepared surface, which can rebuild to a lower form. The surface after is in the lowest form that was found with the ligand on that atom, and not the path's own. In that form the metal atom has moved by 4.5 Å, and the value includes that. In that form, 1 of the surface's own O has changed site. That state's energy includes this, on which the methods can differ much. Its own record lists a doubt.", "r²SCAN+rVV10": -0.36, "rev-vdW-DF2": -0.44, "RPBE": -0.45, "HSE06-D3(BJ)": -0.31}, {"member": "Ga", "note": "F* + Ga(CH₃)₃ → CH₃* + GaF(CH₃)₂. It's on the prepared surface, which can rebuild to a lower form. The surface after is in the lowest form that was found with the ligand on that atom, and not the path's own. In that form the metal atom has moved by 4.5 Å, and the value includes that. In that form, 1 of the surface's own O has changed site. That state's energy includes this, on which the methods can differ much. Its own record lists a doubt.", "r²SCAN+rVV10": -0.12, "rev-vdW-DF2": -0.23, "RPBE": -0.23, "HSE06-D3(BJ)": -0.04}, {"member": "In", "note": "F* + In(CH₃)₃ → CH₃* + InF(CH₃)₂. It's on the prepared surface, which can rebuild to a lower form. The surface after is in the lowest form that was found with the ligand on that atom, and not the path's own. In that form the metal atom has moved by 4.5 Å, and the value includes that. In that form, 1 of the surface's own O has changed site. That state's energy includes this, on which the methods can differ much. Its own record lists a doubt.", "r²SCAN+rVV10": -0.09, "rev-vdW-DF2": -0.2, "RPBE": -0.21, "HSE06-D3(BJ)": 0.03}], "agreement": {"margin": 0.03, "all methods but RPBE": {"on_each_member's_sign": {"agree": 3, "disagree": 0, "too_close_to_tell": 1}, "on_each_pair's_order": {"agree": 5, "disagree": 0, "too_close_to_tell": 1}}, "all methods": {"on_each_member's_sign": {"agree": 3, "disagree": 0, "too_close_to_tell": 1}, "on_each_pair's_order": {"agree": 5, "disagree": 0, "too_close_to_tell": 1}}, "rev-vdW-DF2 against r²SCAN+rVV10": {"on_each_member's_sign": {"agree": 4, "disagree": 0}, "on_each_pair's_order": {"agree": 5, "disagree": 0, "too_close_to_tell": 1}, "mean_difference": -0.0975, "mean_absolute_difference_as_percent_of_the_mean_size": 26.9, "mean_absolute_difference_in_changes_between_members_as_percent_of_their_mean_size": 4.2}, "HSE06-D3(BJ) against r²SCAN+rVV10": {"on_each_member's_sign": {"agree": 3, "disagree": 0, "too_close_to_tell": 1}, "on_each_pair's_order": {"agree": 5, "disagree": 0, "too_close_to_tell": 1}, "mean_difference": 0.0825, "mean_absolute_difference_as_percent_of_the_mean_size": 22.8, "mean_absolute_difference_in_changes_between_members_as_percent_of_their_mean_size": 8.0}, "RPBE against r²SCAN+rVV10": {"on_each_member's_sign": {"agree": 4, "disagree": 0}, "on_each_pair's_order": {"agree": 5, "disagree": 0, "too_close_to_tell": 1}, "mean_difference": -0.095, "mean_absolute_difference_as_percent_of_the_mean_size": 26.2, "mean_absolute_difference_in_changes_between_members_as_percent_of_their_mean_size": 7.7}}}]}